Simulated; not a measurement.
{"formula": "BaSn2P2", "space_group": "R-3m", "property": "Bader charges", "method": {"name": "r²SCAN+rVV10, with Bader's analysis of the density", "program": "our DFT code", "known_error": "In our tests on over 100 crystals, our DFT code's and VASP's mean charges of an element differed by 0.01 e in the median, and by about 0.3 e at most, in perchlorates, where our DFT code's match a calculation with all the electrons."}, "notes": ["A Bader charge is not an oxidation state: in a salt it's usually smaller, and in an alloy it also counts how the atoms share the space.", "Our own script averages the atoms' charges, and gives any maximum of the density on a bond between two like atoms of a non-metal or metalloid to those atoms.", "Electrons between the atoms, as in an electride, count as an atom's unless the density has a maximum there.", "The values leave out spin–orbit coupling."], "caution": "The crystal's structure or ground state is in some doubt; see the notes after the results.", "structure": {"cell": {"a": 4.172, "c": 27.227}, "sites": [["Ba", "3a", 0, 0, 0], ["Sn", "6c", 0, 0, 0.209], ["P", "6c", 0, 0, 0.4107]], "relaxed_in": "r²SCAN+rVV10", "starting_structure": "a calculated one from the Alexandria database"}, "values": {"mean_charges_e": {"Ba": 1.29, "Sn": 0.6, "P": -1.25}, "mean_basin_volumes_Å3": {"Ba": 26.9, "Sn": 25.3, "P": 29.7}}, "ground_state": {"method": "r²SCAN+rVV10", "program": "our DFT code", "energy_above_hull_meV_per_atom": 6, "magnetic_order": "none"}, "notes_on_the_results": {"notes": ["The remaining notes are on the crystal's structure and ground state.", "An estimate puts this formula's other structure higher. It rests on a stored DFT result in our DFT code's r²SCAN, shifted by a fit to the scale of our DFT code's r²SCAN+rVV10. Only the shift depends on a structure that a learned potential relaxed.", "The ground state's bands, in r²SCAN+rVV10, touch or overlap only slightly, and that functional can close a real gap."]}, "run_times": {"this_property": ["Our DFT code, r²SCAN+rVV10 single point with Bader charges (5 atoms, 722 k-points): 18 s on 4 vCPUs (AMD EPYC)."]}}